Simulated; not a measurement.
{"formula": "Ga2AlSb3", "space_group": "I-4m2", "property": "band gap under pressure", "method": {"name": "r²SCAN+rVV10, from cells of slightly less and more volume with the shape and atoms relaxed, at 0 K", "program": "dft", "known_error": "In our tests of r²SCAN on nine mostly stiff crystals without moments, the gap's dE/d ln V was on average 1.0 eV from the measured one and its dE/dP 7 meV per GPa, though a soft crystal's error per GPa can be many times that."}, "notes": ["The slopes leave out spin–orbit coupling, which can change them.", "The remaining notes are on the crystal's structure and ground state.", "Without spin–orbit coupling, a narrow gap in r²SCAN+rVV10 of a compound of Sb, Te, Hg or Tl can be too wide as well as too narrow.", "With spin–orbit coupling a gap in r²SCAN+rVV10 is usually too narrow, so it needn't be nearer the real one than the gap without."], "caution": "Some of these results are doubtful; see the notes after them.", "values": {"gap_slope_with_pressure_meV_per_GPa": null, "gap_slope_with_log_volume_eV": null, "least_direct_gap_slope_with_log_volume_eV": null, "hydrostatic_bulk_modulus_GPa": 56.5}, "structure": {"cell": {"a": 4.329, "c": 18.37}, "sites": [["Ga", "4e", 0, 0, 0.3328], ["Al", "2a", 0, 0, 0], ["Sb", "2c", 0, 0.5, 0.25], ["Sb", "4f", 0, 0.5, 0.584]], "relaxed_in": "r²SCAN+rVV10", "starting_structure": "a guess, made by putting other elements into another crystal's structure, and relaxing or resizing it with learned potentials"}, "ground_state": {"method": "r²SCAN+rVV10", "program": "dft", "energy_above_hull_meV_per_atom": 3, "band_gap_eV": 0.84, "band_gap_with_spin_orbit_eV": 0.63, "magnetic_order": "none"}, "notes_on_the_results": {"notes": ["With 2% less and more volume (steps of 0.02 in ln V), and the shape and atoms relaxed, the pressure changes by +1.18 and −1.08 GPa, which is a bulk modulus of 56.5 GPa. Each 1% of volume changes a by 0.34% and c by 0.33%.", "The r²SCAN+rVV10 gap changes by +100 meV when squeezed and by −114 meV when stretched. Those make no single slope. The squeezed side alone gives a dE/d ln V of −5.00 eV and the stretched side −5.68, and neither counts as a result.", "The least direct gap changes by +100 meV when squeezed and by −114 meV when stretched. Those make no single slope. The squeezed side alone gives a dE/d ln V of −5.00 eV and the stretched side −5.68, and neither counts as a result."]}, "run_times": {"this_property": ["r²SCAN+rVV10 relaxation in a fixed cell, 5 runs (6 atoms, 243 k-points): from 13 s (1 step) to 21 s (3 steps) on 4 vCPUs (AMD EPYC), summing to 86 s.", "r²SCAN+rVV10 single point with band energies, 3 runs (6 atoms, 147 k-points, bands at 26 k-points): 11 s each on 4 vCPUs (AMD EPYC), summing to 33 s.", "Together these used 7.9 vCPU-minutes."]}}